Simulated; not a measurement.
{"formula": "ScCr(BO3)2", "space_group": "R-3", "property": "magnetic ground state among collinear orders", "method": {"name": "r²SCAN+U (U = 1 eV on Cr)", "program": "dft", "known_error": "On oxides and halides with a U in our tests, it told rightly whether a magnet has a net moment or is an antiferromagnet in 158 of 184, missed measured ordered moments by 0.3 μB on average, and gave an order to 10 of 11 that really have none. Its competing phases and elements may have used one too. Put on one zero, their energies agreed within 0.13 meV per atom in nine of ten, but about one magnetic run in fifty ended in another state."}, "notes": ["The moments are spins alone, and a site's is that within a sphere whose radius is about 0.4 of its atom's shortest bond.", "In our tests on oxides, the gap in r²SCAN with a U missed measured ones by 0.5 eV on average, and was about as often too wide as too narrow."], "caution": "Some of these results are doubtful; see the notes after them.", "structure": {"cell": {"a": 4.669, "c": 14.843}, "sites": [["Sc", "3a", 0, 0, 0], ["Cr", "3b", 0, 0, 0.5], ["B", "6c", 0, 0, 0.2447], ["O", "18f", 0.0118, 0.3005, 0.2465]], "relaxed_in": "r²SCAN+U (U = 1 eV on Cr)", "starting_structure": "a calculated one, made by putting other elements into a structure from the Materials Project or the Crystallography Open Database and relaxing it with the learned potential PET-OMat"}, "values": {"magnetic_order": "ferromagnetic", "kind_of_order_is_decided_in_this_method": false, "net_moment_μB_per_formula_unit": 3.0, "magnetisation_T": 0.37, "site_moments_μB": {"Cr": 2.48}, "list_of_orders": [{"order": "spins opposed in none of the Cr–Cr pairs at 4.67 Å and all at 5.63 Å", "energy_meV_per_magnetic_atom": -0.1}, {"order": "parallel spins", "energy_meV_per_magnetic_atom": 0}, {"order": "spins opposed in 2/3 of the Cr–Cr pairs at 4.67 Å and 1/3 at 5.63 Å", "energy_meV_per_magnetic_atom": 0.9}, {"order": "spins opposed in 2/3 of the Cr–Cr pairs at 4.67 Å and 2/3 at 5.63 Å", "energy_meV_per_magnetic_atom": 1.1}]}, "ground_state": {"method": "r²SCAN+U", "program": "dft", "energy_above_hull_meV_per_atom": 2}, "notes_on_the_results": {"notes": ["By their coarse meshes of k-points, the list's energies can be several meV off.", "The magnetic order is undecided, since the lowest states are too close to rank with confidence. One of them has opposed spins and no net moment, and the values are for another.", "No state is clearly lower than this one, of those found from five collinear starts. The list's distances and energies, per Cr, are from rougher runs with fewer k-points, on the structure relaxed from parallel spins. With the full k-points, and relaxed only where that promised a gain, the best other state lies 0.1 meV per Cr lower. That is so slight that parallel spins are shown by convention. The gap depends on the order: in r²SCAN+U and on the same k-points, another state, with opposed spins and no net moment, has a gap that is 0.33 eV wider. The list leaves out the state without moments, which lies at +3393."]}}